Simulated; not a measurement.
{"formula": "Mg2Cu2AgZn5", "space_group": "P4/mbm", "property": "relaxed structure and formation energy", "method": {"name": "r²SCAN", "program": "dft", "known_error": "On alloys and other crystals with few anions or none in our tests, it missed measured formation enthalpies by 0.05 eV per atom and volumes by 1.5% on average. Its competing phases and elements may have used any of our builds. Put on one zero, their energies agreed within 0.13 meV per atom in nine of ten, but about one magnetic run in fifty ended in another state."}, "notes": ["A learned potential took the relaxation's first steps, and DFT finished it. No distortion of lower symmetry was looked for, except any that an order of spins or orbitals brings, so the crystal may be unstable against one.", "The hull is built from a list of measured and predicted phases of these elements, in the same method. Most of those were relaxed by a learned potential and then loosely by DFT, which in a few left the potential's cell as it was.", "In our tests the cohesive energies of 22 transition metals missed by 0.4 eV per atom on average, and a compound carries its elements' errors in proportion.", "The states at the Fermi level are averaged over about 0.1 eV.", "A label such as Zn1 counts that element's sites, in the structure's order.", "The formation energy is relative to hcp Mg, fcc Cu, fcc Ag and hcp Zn.", "Our list of phases has no other structure of this formula, so none was compared."], "values": {"formation_energy_eV_per_atom": -0.084, "energy_above_hull_meV_per_atom": 76, "cohesive_energy_eV_per_atom": 2.23, "band_gap_eV": 0.0, "states_at_fermi_level_per_eV_per_atom": 0.3, "unenhanced_sommerfeld_coefficient_mJ_per_K2_per_mol_of_atoms": 0.71, "density_g_per_cm3": 6.67, "volume_Å3_per_atom": 15.2, "magnetic_order": "none", "dimensions_of_bonding": 3, "is_polar": false, "nearest_neighbours_Å": {"Cu–Zn": 2.43, "Mg–Cu": 2.55, "Ag–Zn": 2.77}, "neighbours": {"Mg": "3 Cu (1 at 2.55 and 2 at 2.62 Å), 10 Zn (4 at 2.96, 2 at 2.99 and 4 at 3.12 Å) and 2 Ag at 3.19 Å", "Cu": "6 Zn (2 at 2.43 and 4 at 2.57 Å), 3 Mg (1 at 2.55 and 2 at 2.62 Å) and 1 Cu at 2.76 Å", "Ag": "8 Zn at 2.77 Å and 4 Mg at 3.19 Å", "Zn1": "4 Cu at 2.43 Å, 4 Zn at 2.62 Å and 4 Mg at 2.99 Å", "Zn2": "2 Cu at 2.57 Å, 4 Zn (1 at 2.62, 2 at 2.71 and 1 at 2.72 Å), 2 Ag at 2.77 Å and 4 Mg (2 at 2.96 and 2 at 3.12 Å)"}, "shortest_distances_of_other_pairs_Å": {"Cu–Ag": 3.52}, "lowest_mixture_of_other_formulas": [{"formula": "Cu5Zn8", "space_group": "I-43m", "share_of_atoms": 0.4, "formation_energy_eV_per_atom": -0.126, "structure_is_from": "the Materials Project"}, {"formula": "MgAgZn", "space_group": "Imma", "share_of_atoms": 0.277, "formation_energy_eV_per_atom": -0.17, "structure_is_by_analogy": true}, {"formula": "Mg2CuZn3", "space_group": "R-3m", "share_of_atoms": 0.277, "formation_energy_eV_per_atom": -0.198, "structure_is_from": "Alexandria"}, {"formula": "Mg2AgZn3", "space_group": "R-3m", "share_of_atoms": 0.046, "formation_energy_eV_per_atom": -0.176, "structure_is_from": "Alexandria"}], "energy_above_that_mixture_meV_per_atom": 76}, "structure": {"cell": {"a": 8.707, "c": 4.009}, "sites": [["Mg", "4g", 0.1807, 0.6807, 0], ["Cu", "4g", 0.388, 0.888, 0], ["Ag", "2a", 0, 0, 0], ["Zn", "2c", 0, 0.5, 0.5], ["Zn", "8j", 0.071, 0.2081, 0.5]], "relaxed_in": "r²SCAN", "before_relaxation": {"source": "a calculated one from the Alexandria database", "space_group": "P4/mbm", "cell": {"a": 8.817, "c": 4.09}, "sites": [["Mg", "4g", 0.1815, 0.6815, 0], ["Cu", "4g", 0.3886, 0.8886, 0], ["Ag", "2a", 0, 0, 0], ["Zn", "2c", 0, 0.5, 0.5], ["Zn", "8j", 0.0705, 0.2073, 0.5]]}}, "notes_on_the_results": {"notes": ["No lower state came from starting with parallel spins."]}, "run_times": {"relaxation_and_ground_state": ["The learned potential PET-MAD, first guess at the structure, which DFT may not use (20 atoms): 9 s on 4 vCPUs (AMD EPYC).", "r²SCAN single point, 4 runs (20 atoms): from 31 s (108 k-points, light settings) to 55 s (108 k-points, spin-polarised, light settings) on 4 vCPUs (Intel Xeon), summing to 3.1 min.", "r²SCAN single point (20 atoms, 300 k-points): 17 s on 16 vCPUs (Intel Xeon).", "r²SCAN relaxation (20 atoms, 126 k-points, 5 steps): 27 s on 16 vCPUs (Intel Xeon).", "r²SCAN single point with band energies (20 atoms, 160 k-points, bands at 103 k-points): 33 s on 16 vCPUs (Intel Xeon).", "Together these used 34 vCPU-minutes."]}}